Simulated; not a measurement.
{"formula": "RbCuHfTe2Se", "space_group": "Cmcm", "property": "orbital make-up of the electronic states", "method": {"name": "r²SCAN+rVV10, with Löwdin's projections of the states", "program": "our DFT code", "known_error": "In our tests on 61 crystals, our DFT code and VASP agreed within 0.05 eV on a centre and 1 point on a share nine times in ten, but another choice of orbitals often changes a share by 10 to 60% of itself, and typically moves a centre by 0.1 eV, or by 0.3 for an early metal's d and 0.7 for a metal's p."}, "notes": ["Our DFT code projects the states on free atoms' orbitals, made orthogonal by Löwdin's method, and our own script averages over energy, so counts and shares are approximate.", "A shell's centre is the mean energy of the middle 80% of its filled states, over all its element's atoms, and its marks are the means around their 10% and 90% points. Its count includes its share of the bonds, so a formally empty shell has one too.", "Energies are from the valence-band top, and states are counted down to −12 eV, or −17 for Rb 4p, Hf 5d, Te 5s, Te 5p and Se 4p. A shell may have gaps between its marks, so its centre is a mean and needn't be a level. Weight in a distant band can pull a mark far out, and the centre too.", "The shares of the highest filled and the lowest empty state are means over any states that are degenerate with them. Those within 0.3 eV can differ, since a flatter band nearby can outweigh that state.", "The rest of the states lies in shells that aren't named, such as most elements' outer s, or in no orbital, as between the atoms. Most metals' empty p shells aren't projected on, so their neighbours' counts and shares take in part of that weight.", "The remaining notes are on the crystal's structure and ground state.", "The ground state's two gaps alone don't show whether spin–orbit coupling has inverted the bands.", "r²SCAN+rVV10 puts Cu's and Ag's filled d levels too high, so such a compound's gap is typically 0.6 to 1.1 eV too narrow, and can close."], "structure": {"cell": {"a": 4.047, "b": 15.787, "c": 10.413}, "sites": [["Rb", "4c", 0, 0.2653, 0.25], ["Cu", "4c", 0, 0.5324, 0.25], ["Hf", "4a", 0, 0, 0], ["Te", "8f", 0, 0.3734, 0.549], ["Se", "4c", 0, 0.9454, 0.25]], "relaxed_in": "r²SCAN+rVV10", "starting_structure": "a calculated one from the Open Quantum Materials Database"}, "values": {"filled_shells": {"Rb 4p": {"electrons_per_atom": 6.0, "centre_eV": -11.92, "lower_mark_eV": -12.3, "upper_mark_eV": -11.4}, "Cu 3d": {"electrons_per_atom": 9.8, "centre_eV": -2.68, "lower_mark_eV": -3.9, "upper_mark_eV": -1.3}, "Hf 5d": {"electrons_per_atom": 2.8, "centre_eV": null, "lower_mark_eV": null, "upper_mark_eV": -1.5}, "Te 5s": {"electrons_per_atom": 1.8, "centre_eV": -11.46, "lower_mark_eV": -12.2, "upper_mark_eV": -8.8}, "Te 5p": {"electrons_per_atom": 4.7, "centre_eV": -2.95, "lower_mark_eV": -4.8, "upper_mark_eV": -1.1}, "Se 4p": {"electrons_per_atom": 4.8, "centre_eV": -3.74, "lower_mark_eV": -5.5, "upper_mark_eV": -1.1}}, "shares_within_0.3_eV_of_the_valence_band_top_percent": {"Te 5p": 41, "Se 4p": 28, "Cu 3d": 23, "Hf 5d": 6, "the rest": 2}, "shares_within_0.3_eV_of_the_conduction_band_bottom_percent": {"Hf 5d": 74, "Te 5p": 12, "Cu 3d": 2, "Se 4p": 1, "Te 5s": 1, "the rest": 9}, "shares_of_the_highest_filled_state_percent": {"Te 5p": 46, "Se 4p": 31, "Cu 3d": 21, "the rest": 1}, "shares_of_the_lowest_empty_state_percent": {"Hf 5d": 78, "Te 5p": 6, "Cu 3d": 3, "Se 4p": 1, "the rest": 13}}, "ground_state": {"method": "r²SCAN+rVV10", "program": "our DFT code", "energy_above_hull_meV_per_atom": 8, "magnetic_order": "none"}, "notes_on_the_results": {"notes": ["Part of Hf 5d lies far down, among the s bands, which pull its lower mark down to −9.3 eV, and can pull its centre too, which comes out at −3.62 eV, so neither is given as a value.", "The highest energy at which Rb 4p holds most of the states is −11.75 eV, with no empty range between that and the next filled states.", "These states are calculated without spin–orbit coupling, which would split Hf 5d, Rb 4p, Se 4p and Te 5p, and could mix or swap the make-up of the band edges."]}, "run_times": {"this_property": ["Our DFT code, r²SCAN+rVV10 single point with density of states (12 atoms, 192 k-points, 1,176-point k-mesh for the density of states): 1.7 min on 16 vCPUs (Intel Xeon)."]}}